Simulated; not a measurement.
{"formula": "Mn2ZnGa", "space_group": "P4/mmm", "property": "magnetic ground state among collinear orders", "method": {"name": "r²SCAN", "program": "dft", "known_error": "On metals of V to Ni other than oxides and halides in our tests, it told rightly whether a magnet has a net moment or is an antiferromagnet in 82 of 96, made strong magnets' net moments 14% too large on average, and gave moments to 13 of 22 that have no magnetic order. Its competing phases and elements may have used any of our builds. Put on one zero, their energies agreed within 0.13 meV per atom in nine of ten, but about one magnetic run in fifty ended in another state."}, "notes": ["The moments are spins alone, and a site's is that within a sphere whose radius is about 0.4 of its atom's shortest bond.", "Plain r²SCAN's moments in the antiferromagnetic metals that we tested were about right where the measured ones are large, but 1 to 2 μB too high where those are about 2 μB or less. Plain r²SCAN also gives moments, small or large, to many metals that have no magnetic order.", "r²SCAN's large moments on Mn made several metals' volumes over 5% too large in our tests."], "caution": "Some of these results are doubtful; see the notes after them.", "values": {"magnetic_order": "antiferromagnetic", "kind_of_order_is_decided_in_this_method": true, "net_moment_μB_per_formula_unit": 0.0, "site_moments_μB": {"Mn": [3.65, -3.65]}, "list_of_orders": [{"order": "the ground state's order (spins opposed in half of the Mn–Mn pairs at 2.82 Å and all at 3.18 Å)", "energy_meV_per_magnetic_atom": -50}, {"order": "parallel spins", "energy_meV_per_magnetic_atom": 0}, {"order": "spins opposed in half of the Mn–Mn pairs at 2.82 Å and half at 3.18 Å", "energy_meV_per_magnetic_atom": 18.6}, {"order": "spins opposed in half of the Mn–Mn pairs at 2.82 Å and none at 3.18 Å", "energy_meV_per_magnetic_atom": 28}, {"order": "spins opposed in all of the Mn–Mn pairs at 2.82 Å and none at 3.18 Å", "energy_meV_per_magnetic_atom": 148}]}, "structure": {"cell": {"a": 3.176, "c": 5.645}, "sites": [["Mn", "2g", 0, 0, 0.2504], ["Zn", "1c", 0.5, 0.5, 0], ["Ga", "1d", 0.5, 0.5, 0.5]], "relaxed_in": "r²SCAN", "starting_structure": "a calculated one from the Alexandria database"}, "ground_state": {"method": "r²SCAN", "program": "dft", "energy_above_hull_meV_per_atom": 36}, "notes_on_the_results": {"notes": ["By their coarse meshes of k-points, the list's energies can be several meV off.", "The crystal lies 36 meV per atom above another structure of this formula, one from Alexandria in space group P4/mmm too but with its atoms arranged differently.", "Spins are opposed in half of the Mn–Mn pairs at 2.82 Å and in all at 3.18 Å. The spins form (111) layers 1.0 Å apart, two up and two down.", "This is the lowest state found from 21 collinear starts. The list's distances and energies, per Mn, are from rougher runs with fewer k-points, on one structure close to the final one. With the two compared states relaxed and with the full k-points, this state lies 36 meV per Mn below parallel spins. The list leaves out further states, from +60 up."]}}